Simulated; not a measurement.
{"formula": "Ti2FeIr2AuAl2", "space_group": "P-4m2", "property": "electric field gradients and quadrupole couplings", "method": {"name": "r²SCAN", "program": "dft", "known_error": "These runs use the DFT code's usual PAW data, as the ground state did."}, "notes": ["The gradients are for atoms at rest. Vzz is the tensor's principal value of largest size. A coupling is the size of eQVzz/h, for the isotope's tabulated quadrupole moment Q (Stone, IAEA, INDC(NDS)-0833, 2021). A site's number counts its element's sites in the structure's order.", "Spin–orbit coupling is left out, which can move the gradients at and beside Ir and Au. In our tests it moved some heavy elements' by next to nothing, and Bi's in Bi₂Se₃ by over half.", "The gradients are those of the magnetic state, whose order, uneven filling of the orbitals or slight distortion can give a site a gradient or an asymmetry that the structure's symmetry forbids. Where it makes a site's atoms differ, the largest is given. An NQR line leaves out the hyperfine field of that order, which would split it.", "The remaining notes are on the crystal's structure and ground state.", "r²SCAN puts the magnetic metals Cr, Fe and Co too low in energy beside many of their compounds, so one that has been made can seem unstable, most of all where that element is among its competing phases.", "r²SCAN can give a metal moments that are too large, or that the real one lacks, and can choose the wrong order."], "caution": "Some of these results are doubtful; see the notes after them.", "structure": {"cell": {"a": 4.272, "c": 6.323}, "sites": [["Ti", "2g", 0, 0.5, 0.2325], ["Fe", "1a", 0, 0, 0], ["Ir", "1b", 0.5, 0.5, 0], ["Ir", "1d", 0, 0, 0.5], ["Au", "1c", 0.5, 0.5, 0.5], ["Al", "2g", 0, 0.5, 0.76]], "relaxed_in": "r²SCAN", "starting_structure": "a calculated one from the Open Quantum Materials Database"}, "values": {"sites": {"Ti": {"Vzz_1e21_V_per_m2": -0.25, "asymmetry": 0.98, "isotope": "49Ti", "quadrupole_coupling_size_MHz": 1.47, "highest_NQR_line_MHz": 0.283}, "Fe": {"Vzz_1e21_V_per_m2": 0.77, "asymmetry": 0.0}, "Ir1": {"Vzz_1e21_V_per_m2": 13.4, "asymmetry": 0.0, "isotope": "191Ir", "quadrupole_coupling_size_MHz": 264, "highest_NQR_line_MHz": 132}, "Ir2": {"Vzz_1e21_V_per_m2": -11.9, "asymmetry": 0.0, "isotope": "191Ir", "quadrupole_coupling_size_MHz": 234, "highest_NQR_line_MHz": 117}, "Au": {"Vzz_1e21_V_per_m2": 5.41, "asymmetry": 0.0, "Vzz_axis": "along c", "isotope": "197Au", "quadrupole_coupling_size_MHz": 71.6, "highest_NQR_line_MHz": 35.8}, "Al": {"Vzz_1e21_V_per_m2": -0.51, "asymmetry": 0.11, "isotope": "27Al", "quadrupole_coupling_size_MHz": 1.8, "highest_NQR_line_MHz": 0.537}}}, "ground_state": {"method": "r²SCAN", "program": "dft", "energy_above_hull_meV_per_atom": 75, "magnetic_order": "antiferromagnetic"}, "notes_on_the_results": {"notes": ["At Au, a coarser mesh of k-points changes the gradient by 6%.", "By Löwdin's projections in the DFT code, Au's d orbitals hold 9.56 electrons, and dxy + dx²−y² − (dxz + dyz)/2 − dz² is −0.01, with z along the axis of Vzz. These counts move charge from anions to cations, so they compare only between sites with like neighbours, and to about 0.03 electron. A positive imbalance makes Vzz more positive, but uneven p orbitals, which aren't counted, often outweigh it.", "The gradient at Au is less sure than the known error says. Those of linear gold(I) were 11 to 38% too small, and those of square-planar gold(III) up to 1.9 mm/s off, most of all where the measured one is near zero.", "The gradient at Ir1 and Ir2 is less sure than the known error says.", "At Ti, Fe, Ir1, Ir2 and Al, a coarser mesh of k-points may change the gradient by up to a quarter, or by 0.04 × 10²¹ V/m² where it is small.", "Where the asymmetry is near 1, Vzz's sign and axis say little."]}, "run_times": {"this_property": ["r²SCAN single point with electric field gradients (16 atoms, 810 k-points, spin-polarised): 3.6 min on 16 vCPUs (Intel Xeon).", "r²SCAN single point with electric field gradients on a coarser k-mesh as a check (16 atoms, 360 k-points, spin-polarised): 4.6 min on 4 vCPUs (Intel Xeon).", "r²SCAN single point (16 atoms, 360 k-points, spin-polarised): 49 s on 16 vCPUs (AMD EPYC).", "Together these used 89 vCPU-minutes."]}}